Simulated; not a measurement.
{"formula": "Rb3TbDy2O6", "space_group": "C2/m", "property": "refractive index and optical absorption", "method": {"name": "r²SCAN by independent particles, moved to HSE06's gap, without excitons, local fields, phonons or spin–orbit coupling", "program": "our DFT code", "known_error": "We have no test with 4f electrons held in the core, and in our tests on 54 other crystals with direct gaps over 1.2 eV, it missed the refractive index measured below the gap by 3% on average."}, "notes": ["The 4f electrons of Tb and Dy are held in the core, so every transition from or to them is missing, and the real crystal can absorb light below these onsets.", "Coordinates of k are in the reciprocal axes of the conventional cell.", "The remaining notes are on the crystal's structure and ground state.", "Tb and Dy are calculated as trivalent, with their 4f electrons held in the core, so those moments and levels are left out. Their PAW files are pslibrary's, regenerated with an added f projector that was set by agreement with VASP.", "Tb's filled 4f level can really lie above the anions' bands, and narrow the gap greatly.", "The gap in r²SCAN is usually too narrow, unless a real 4f level lies inside it."], "structure": {"cell": {"a": 6.037, "b": 10.456, "c": 6.816, "beta": 107.17}, "sites": [["Rb", "2a", 0, 0, 0], ["Rb", "4g", 0, 0.3332, 0], ["Tb", "2d", 0, 0.5, 0.5], ["Dy", "4h", 0, 0.1667, 0.5], ["O", "4i", 0.2237, 0, 0.6761], ["O", "8j", 0.2262, 0.3325, 0.6761]], "relaxed_in": "r²SCAN", "starting_structure": "a calculated one from the Alexandria database"}, "values": {"refractive_index_at_long_wavelengths": 1.83, "electronic_permittivity": 3.36, "refractive_index_at_589_nm": 1.86, "refractive_index_at_589_nm_by_polarisation": {"perpendicular to the ab plane": 1.82, "along b": 1.88, "along a": 1.88}, "birefringence_at_long_wavelengths": 0.064, "birefringence_at_589_nm": 0.069, "abbe_number": 41, "onset_of_direct_absorption_at_1_per_μm_eV": 5.22, "onset_above_band_gap_eV": 0.15, "onset_of_direct_absorption_at_10_per_μm_eV": 5.52, "direct_absorption_at_589_nm_per_μm": 0, "efficiency_of_an_ideal_solar_cell_0.5_μm_thick_by_direct_absorption_percent": 0.0}, "ground_state": {"method": "r²SCAN", "program": "our DFT code", "energy_above_hull_meV_per_atom": 1, "magnetic_order_without_4f_moments": "none"}, "notes_on_the_results": {"notes": ["Every transition is moved up by 1.00 eV, which makes the least direct gap 5.16 eV, as in HSE06. The band gap in HSE06 is 5.06 eV, and without phonons nothing is absorbed between the two.", "The transition across r²SCAN's least direct gap, at a point near k = (0.5, 0.41, −0.5), is forbidden or nearly so: its Kane energy 2|p|²/m is under 0.01 eV. The first transition at that point whose mean Kane energy is 1 eV or more lies 2.74 eV higher.", "The polarisations' onsets lie close together: their spread, from where one reaches 1 per μm to where all do, is 0.04 eV.", "Up to 12 eV, the mean ε₂, smoothed by 0.1 eV, has peaks of 2.6 at 7.2 eV, 3.1 at 7.9 eV and 4.8 at 9.7 eV.", "The onsets share the error of HSE06's gap. In our tests on crystals other than halides to which it gave 4 to 6 eV, HSE06 missed 14 measured band gaps by 0.4 eV on average, nearly always too narrow, and 28 edges of absorption by as much, either way."]}, "run_times": {"this_property": ["Our DFT code, HSE06 single point with band energies (12 atoms, 3×3×3 k-mesh, bands at 9 k-points): 65 s on 16 vCPUs (AMD EPYC).", "Our DFT code, r²SCAN single point with independent-particle optics (12 atoms, 100 k-points, 105 bands, k·p interpolation between the k-points): 1.8 min on 4 vCPUs (Intel Xeon).", "Our DFT code, r²SCAN single point with independent-particle optics (12 atoms, 100 k-points, 1 k-point for the optics, 39 empty bands): 38 s on 4 vCPUs (Intel Xeon).", "Together these used 27 vCPU-minutes."]}}